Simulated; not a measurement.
{"formula": "Ba2LaReO6", "space_group": "Fm-3m", "property": "relaxed structure and formation energy", "method": {"name": "r²SCAN", "program": "dft", "known_error": "On oxides and halides in our tests, it missed measured formation enthalpies by 0.07 eV per atom and volumes by 1% on average. Its competing phases and elements may have used one too. Put on one zero, their energies agreed within 0.13 meV per atom in nine of ten, but about one magnetic run in fifty ended in another state."}, "notes": ["A learned potential took the relaxation's first steps, and DFT finished it. No distortion of lower symmetry was looked for, except any that an order of spins or orbitals brings, so the crystal may be unstable against one.", "The values with spin–orbit coupling rest on a further run, with no atom moved and the spins started along c. All the others leave it out.", "The hull is built from a list of measured and predicted phases of these elements, in the same method. Most of those were relaxed by a learned potential and then loosely by DFT, which in a few left the potential's cell as it was.", "In our tests the cohesive energies of 22 transition metals missed by 0.4 eV per atom on average, and a compound carries its elements' errors in proportion.", "The states at the Fermi level are averaged over about 0.1 eV.", "The formation energy is relative to bcc Ba, double hcp La, hcp Re and O₂ molecules.", "A real form can lie above another if it is made at high pressure or temperature. DFT can also misrank two forms, as r²SCAN puts rutile above anatase, and hcp Co above bcc.", "Without a U, r²SCAN can turn an insulating oxide or halide with moments into a metal.", "The magnetic orders were compared without spin–orbit coupling, which is strong on Re, and can change which is lowest.", "r²SCAN can give a metal moments that are too large, or that the real one lacks, and can choose the wrong order."], "caution": "Some of these results are doubtful; see the notes after them.", "values": {"formation_energy_eV_per_atom": -2.814, "energy_above_hull_meV_per_atom": 41, "cohesive_energy_eV_per_atom": 6.07, "band_gap_eV": 0.0, "states_at_fermi_level_per_eV_per_atom": 0.42, "unenhanced_sommerfeld_coefficient_mJ_per_K2_per_mol_of_atoms": 0.98, "density_g_per_cm3": 7.22, "volume_Å3_per_atom": 16.0, "magnetic_order": "ferromagnetic", "kind_of_order_is_decided_in_this_method": false, "net_moment_μB_per_formula_unit": 2.0, "formation_energy_with_spin_orbit_eV_per_atom": -2.812, "band_gap_with_spin_orbit_eV": 0.0, "states_at_fermi_level_with_spin_orbit_per_eV_per_atom": 0.35, "dimensions_of_bonding": 3, "is_polar": false, "nearest_neighbours_Å": {"Re–O": 1.96, "La–O": 2.35, "Ba–O": 3.05}, "neighbours": {"Ba": "12 O at 3.05 Å [BaO₁₂ cuboctahedron]", "La": "6 O at 2.35 Å [LaO₆ octahedron]", "Re": "6 O at 1.96 Å [ReO₆ octahedron]", "O": "1 Re at 1.96 Å, 1 La at 2.35 Å and 4 Ba at 3.05 Å"}, "shortest_distances_of_other_pairs_Å": {"Ba–La": 3.73, "Ba–Re": 3.73}, "lowest_mixture_of_other_formulas": [{"formula": "Ba11Re4O24", "space_group": "I4_1/a", "share_of_atoms": 0.709, "formation_energy_eV_per_atom": -2.668, "structure_is_by_analogy": true}, {"formula": "La2O3", "space_group": "P-3m1", "share_of_atoms": 0.216, "formation_energy_eV_per_atom": -3.683, "structure_is_from": "the Materials Project"}, {"formula": "La2ReO5", "space_group": "I4/m", "share_of_atoms": 0.054, "formation_energy_eV_per_atom": -3.068, "structure_is_from": "the Materials Project"}, {"formula": "Re", "share_of_atoms": 0.021}], "energy_above_that_mixture_meV_per_atom": 41}, "structure": {"cell": {"a": 8.617}, "sites": [["Ba", "8c", 0.25, 0.25, 0.25], ["La", "4a", 0, 0, 0], ["Re", "4b", 0.5, 0.5, 0.5], ["O", "24e", 0.2727, 0, 0]], "relaxed_in": "r²SCAN", "before_relaxation": {"source": "a calculated one from the Materials Project", "space_group": "Fm-3m", "cell": {"a": 8.69}, "sites": [["Ba", "8c", 0.25, 0.25, 0.25], ["La", "4a", 0, 0, 0], ["Re", "4b", 0.5, 0.5, 0.5], ["O", "24e", 0.2716, 0, 0]]}}, "notes_on_the_results": {"notes": ["Through its 12 O, Ba shares faces with 6 Ba, 4 La and 4 Re, and corners with 12 Ba. Through its 6 O, La shares faces with 8 Ba, and corners with 6 Re. Through its 6 O, Re shares faces with 8 Ba, and corners with 6 La.", "Another structure of this formula, one built by analogy with a form of Ba₂ErReO₆, in space group C2/m, lies 11 meV per atom below the crystal. That structure has a formation energy of −2.825 eV per atom and 15.9 Å³ per atom, and is listed with 20 atoms in its primitive cell. On its own mesh of k-points, that structure's gap is 0.1 eV in r²SCAN (a full calculation may find another magnetic order, and a gap that differs by about 1 eV).", "The relaxed crystal is itself among the listed phases, one from the Materials Project, and the Materials Project or the COD lists a sample in its space group.", "The magnetic order is undecided, since the lowest states are too close to rank with confidence.", "The Re ions lie on a symmetry axis and, by a rough count from the net moment, may have their d level partly filled. Uniform strains that split it led to no clearly lower state, but no run started from a Jahn–Teller distortion that alternates from ion to ion. So r²SCAN could have missed a gap that needs such a distortion, or an order of the orbitals or charges."]}, "run_times": {"relaxation_and_ground_state": ["r²SCAN single point, 11 runs: from 5 s (10 atoms, 6×6×6 k-mesh, light settings) to 20 s (20 atoms, 108 k-points, spin-polarised, light settings) on 4 vCPUs (AMD EPYC), summing to 2.0 min.", "r²SCAN single point, 3 runs (spin-polarised): from 7 s (20 atoms, 108 k-points, light settings) to 17 s (40 atoms, 64 k-points, light settings) on 16 vCPUs, summing to 40 s.", "r²SCAN relaxation, 3 runs (spin-polarised): from 9 s (10 atoms, 6×6×6 k-mesh, 5 steps) to 26 s (20 atoms, 108 k-points, 7 steps) on 16 vCPUs (AMD EPYC), summing to 59 s.", "r²SCAN single point with band energies (10 atoms, 8×8×8 k-mesh, bands at 68 k-points, spin-polarised): 10 s on 16 vCPUs (AMD EPYC).", "r²SCAN single point with band energies (10 atoms, 8×8×8 k-mesh, bands at 12 k-points, spin-polarised): 14 s on 4 vCPUs (AMD EPYC).", "r²SCAN single point with density of states (10 atoms, 5×5×5 k-mesh, 10×10×10 k-mesh for the density of states, spin-polarised): 16 s on 4 vCPUs (AMD EPYC).", "r²SCAN+SOC single point with density of states (10 atoms, 5×5×5 k-mesh, 10×10×10 k-mesh for the density of states): 57 s on 16 vCPUs (AMD EPYC).", "Together these used 54 vCPU-minutes."]}}